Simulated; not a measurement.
{"formula": "SrTiO3", "space_group": "Pm-3m", "property": "quasiparticle band gap", "method": {"name": "G₀W₀ from r²SCAN with the DFT code's correction for the incomplete basis, without phonons or spin–orbit coupling, but for the values that name the coupling", "program": "The DFT code, with the basis correction from", "known_error": "In our tests on 28 compounds of Ti, V or Cr, G₀W₀ from r²SCAN with the basis correction and the self-energy's diagonal alone missed 9 measured band gaps by 0.3 eV on average (by 6% in the median) and by 0.9 at worst, and was too wide in 7 and too narrow in 2. It lay from 0.27 eV below to 2.61 eV above the 19 measured optical gaps, which excitons can lower, and differed from them by 32% in the median. Spin–orbit coupling was included in 24 of those tests."}, "notes": ["For the gap with spin–orbit coupling, each band edge is moved as the coupling moves it in r²SCAN.", "Excitons absorb light below this gap: by some tens of meV in a covalent semiconductor, by up to several tenths of an eV in an oxide, and by 1 to 4 eV where molecular ions or separate groups, such as NO₂⁻ or VO₄³⁻, hold them."], "values": {"band_gap_eV": 3.46, "gap_type": "indirect", "valence_top_at": "R", "conduction_bottom_at": "Γ", "least_direct_gap_eV": 3.85, "least_direct_gap_at": "Γ", "numerical_error_eV": 0.25, "quasiparticle_weight_at_valence_top": 0.74, "quasiparticle_weight_at_conduction_bottom": 0.75, "gap_between_the_same_states_in_r²SCAN_eV": 2.26, "gap_between_the_same_states_with_bare_exchange_eV": 14.4, "band_gap_with_spin_orbit_eV": 3.44, "least_direct_gap_with_spin_orbit_eV": 3.82}, "measured": ["The measured band gap is 3.25 eV, at an unstated temperature, taken here to be of the form with space group Pm-3m (quoted by Ricca and Aschauer, arXiv:2202.01073, 2022).", "The measured least direct gap is 3.77 eV, at 300 K, by spectroscopic ellipsometry, on a single crystal (Rössle et al., arXiv:1309.1245, 2013).", "A measured gap includes the effects of vibrations and of spin–orbit coupling, which usually narrow it, and an optical one is lower again by the exciton's binding. Where the gap is indirect, a value that isn't said to be direct or indirect may be the lowest direct gap.", "Measured: band gap 3.2 eV (cubic perovskite).", "Measured: band gap 3.2 eV (298 K).", "Measured: smallest direct gap 3.75 eV (perovskite, ellipsometry).", "Measured: smallest direct gap 3.77 eV (cubic perovskite, single crystal, 300 K, spectroscopic ellipsometry)."], "structure": {"cell": {"a": 3.907}, "sites": [["Sr", "1a", 0, 0, 0], ["Ti", "1b", 0.5, 0.5, 0.5], ["O", "3c", 0, 0.5, 0.5]], "relaxed_in": "r²SCAN", "starting_structure": "a measured one from the Crystallography Open Database"}, "ground_state": {"method": "r²SCAN", "program": "dft", "energy_above_hull_meV_per_atom": 0, "band_gap_eV": 2.26, "magnetic_order": "none"}, "notes_on_the_results": {"notes": ["On 128 k-points, with the screening and the empty bands cut off at 100 eV, G₀W₀'s gap is an unconverged 3.44 eV between the final edge states. Extrapolating the mesh, from 32 and 128 points, changes that by +0.02 eV. The DFT code's own correction for the incomplete basis, taken from two further runs on that finer mesh, one without it and one with it and with the program's own choice of bands and screening cutoff, changes it by −0.01 eV. The numerical error is about ±0.25 eV, mostly from the basis. The basis's share of that error isn't measured for this crystal, but is taken as 40% of the correction, and at least 0.25 eV.", "The compact d levels of Ti converge very slowly with the basis in GW, so where they form a band edge, the gap rests on the DFT code's correction for that basis, and may be off by a few tenths of an eV. Its accuracy isn't established for Ti, where the error may be larger.", "Spin–orbit coupling changes r²SCAN's gap by under 0.02 eV.", "As is usual, this G₀W₀ takes only the self-energy's diagonal, and linearises the quasiparticle equation. The weights Z are from the runs without the basis correction.", "The DFT code gives the quasiparticle levels and their correction for the basis, and our own scripts extrapolate them in k-points and interpolate them onto a denser mesh of k-points."]}, "run_times": {"this_property": ["G₀W₀@r²SCAN quasiparticle energies with their ground state, 2 runs (5 atoms, 155 bands, 100 eV screening cutoff): 11 s (32 k-points) and 39 s (128 k-points) on 4 vCPUs.", "r²SCAN single point with band energies (5 atoms, 128 k-points, bands at 8 k-points): 2 s on 4 vCPUs (AMD EPYC).", "G₀W₀@r²SCAN quasiparticle energies without the basis correction, with their ground state (5 atoms, 128 k-points, 155 bands, 100 eV screening cutoff): 26 s on 4 vCPUs (Intel Xeon).", "G₀W₀@r²SCAN quasiparticle energies with the basis correction, with their ground state (5 atoms, 128 k-points, 122 bands, 100 eV screening cutoff): 25 s on 4 vCPUs (Intel Xeon).", "r²SCAN+SOC single point with band energies (5 atoms, 128 k-points, with a search for the band edges): 16 s on 4 vCPUs (AMD EPYC).", "Together these used 7.9 vCPU-minutes."]}}